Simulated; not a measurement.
{"formula": "LiMgPd4Sn2", "space_group": "R-3m", "property": "Mössbauer parameters", "of": {"nucleus": "119Sn"}, "method": {"name": "r²SCAN", "program": "dft", "known_error": "In our tests its isomer shifts missed 27 measured ones by 0.12 mm/s on average, and its splittings were typically a quarter off, and too large for tin(II)."}, "notes": ["The parameters are for atoms at rest. Velocities are for the γ ray of 23.87 keV. The splitting has the sign of eQVzz, for the excited level's tabulated quadrupole moment Q of −132 mb (Stone, IAEA, INDC(NDS)-0833, 2021).", "The isomer shift is against CaSnO₃ or SnO₂, from the density at the nucleus by a straight line that is fitted to the measured shifts of 27 sites. How well it ranks similar crystals hasn't been tested.", "Spin–orbit coupling is left out, which can move the gradients at and beside Sn. In our tests it moved some heavy elements' by next to nothing, and Bi's in Bi₂Se₃ by over half."], "values": {"sites": {"Sn": {"isomer_shift_mm_per_s": 1.44, "quadrupole_splitting_mm_per_s": -0.06, "Vzz_1e21_V_per_m2": 0.67, "asymmetry": 0, "Vzz_axis": "along c (towards a neighbouring Pd)"}}}, "structure": {"cell": {"a": 4.507, "c": 22.114}, "sites": [["Li", "3a", 0, 0, 0], ["Mg", "3b", 0, 0, 0.5], ["Pd", "6c", 0, 0, 0.1259], ["Pd", "6c", 0, 0, 0.3761], ["Sn", "6c", 0, 0, 0.2527]], "relaxed_in": "r²SCAN", "starting_structure": "a calculated one from the Alexandria database"}, "ground_state": {"method": "r²SCAN", "program": "dft", "energy_above_hull_meV_per_atom": 0, "magnetic_order": "none"}, "notes_on_the_results": {"notes": ["By Löwdin's projections, Sn's valence shell holds 1.40 s and 3.10 p electrons, of which the p orbital along the axis of Vzz holds 1.03 electrons, and the two across it 1.03 each on average. These counts move charge from anions to cations, so they compare only between sites with like neighbours, and to about 0.03 electron. In our tests an imbalance of under 0.2 electron followed the gradient poorly. In a few test crystals an s electron was worth about +3.6 mm/s of shift, and a p electron −0.4."]}, "run_times": {"this_property": ["r²SCAN single point with electric field gradients (8 atoms, 2,916 k-points): 12 s on 16 vCPUs (Intel Xeon).", "r²SCAN single point with electric field gradients (8 atoms, 1,372 k-points): 25 s on 4 vCPUs (Intel Xeon).", "r²SCAN single point (8 atoms, 864 k-points): 32 s on 4 vCPUs (Intel Xeon).", "Together these used 7.0 vCPU-minutes."]}}